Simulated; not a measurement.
{"formula": "In2GaAlTe4", "space_group": "C2", "property": "piezoelectric response", "method": {"name": "r²SCAN+rVV10, from the Berry phases and stresses of strained cells, the Born charges and the vibrations at Γ, at 0 K, with the response to a field in r²SCAN", "program": "dft", "known_error": "In our tests of r²SCAN on three crystals like wurtzite, d₃₃ was 2 to 20% from the measured one, and a soft crystal's coefficients, or those whose electrons' and atoms' parts largely cancel, can be much further off."}, "notes": ["The coefficients are the independent ones of one domain, in Voigt's notation, with x along a and y in the plane of a and b. e is for a held strain, and d for a free crystal. Both change sign in the inverted crystal.", "The values leave out spin–orbit coupling.", "The remaining notes are on the crystal's structure and ground state.", "Without spin–orbit coupling, a narrow gap in r²SCAN+rVV10 of a compound of Sb, Te, Hg or Tl can be too wide as well as too narrow."], "caution": "Some of these results are doubtful; see the notes after them.", "values": {"largest_longitudinal_e_C_per_m2": null, "largest_longitudinal_d_pC_per_N": null, "largest_shear_d_pC_per_N": null, "size_of_hydrostatic_d_pC_per_N": null, "largest_longitudinal_g_mV_m_per_N": null, "largest_thickness_coupling_k2_percent": null, "largest_shear_thickness_coupling_k2_percent": null, "largest_clamped_film_e31f_C_per_m2": null, "largest_harvesting_figure_GPa": null, "e_C_per_m2": null, "d_pC_per_N": null}, "structure": {"cell": {"a": 8.89, "b": 10.439, "c": 7.126, "beta": 128.2}, "sites": [["In", "2a", 0, 0, 0], ["In", "2b", 0, 0.2508, 0.5], ["Ga", "2a", 0, 0.4194, 0], ["Al", "2b", 0, 0.6703, 0.5], ["Te", "4c", 0.2071, 0.5295, 0.429], ["Te", "4c", 0.2175, 0.7795, 0.9253]], "relaxed_in": "r²SCAN+rVV10", "starting_structure": "a calculated one from the Alexandria database"}, "ground_state": {"method": "r²SCAN+rVV10", "program": "dft", "energy_above_hull_meV_per_atom": 118, "magnetic_order": "none"}, "notes_on_the_results": {"notes": ["No reliable coefficients were found. With the atoms free, the lowest eigenvalue of the elastic constants, which counts a shear's constant twice, is −42.0 GPa, and still −25.5 GPa with the vibrations and strains stiffened by their likely error, so in this method the structure is mechanically unstable. The lowest eigenvalue belongs to the strain ε₄, with x along a and y in the plane of a and b. What the strained cells gave in r²SCAN+rVV10 follows. Those numbers are for a cell that is held in this shape, and don't count as results. Elastic constants, with the atoms free and no field: C₁₁ = 26.7, C₁₂ = 21.5, C₁₃ = 7.1, C₂₂ = 27.7, C₂₃ = 17.8, C₃₃ = 97.0, C₄₄ = −20.9, C₅₅ = 8.8, C₆₆ = 22.4, C₁₅ = 0.7, C₂₅ = 0.7, C₃₅ = 1.6 and C₄₆ = −1.5 GPa. Piezoelectric stress coefficients, with x along a and y in the plane of a and b: e₁₄ = −0.02, e₁₆ = −0.08, e₂₁ = 0.08, e₂₂ = −0.60, e₂₃ = 0.23, e₂₅ = 0.01, e₃₄ = 0.21 and e₃₆ = 0.09 C/m².", "A run warned that its k-mesh is coarse for the Berry phase, since the states at two neighbouring points overlap by only 0.75. So e and the figures that follow from it may be off, by an amount that we haven't tested."]}, "run_times": {"this_property": ["r²SCAN+rVV10 finite-difference Γ-point phonons with their ground state (8 atoms, 168 k-points): 89 s on 16 vCPUs (AMD EPYC).", "r²SCAN DFPT permittivity and Born charges with their ground state (8 atoms, 168 k-points, further k-points of its own for the field's response): 64 s on 16 vCPUs (AMD EPYC).", "r²SCAN+rVV10 single point with Berry-phase polarisation, 9 runs (8 atoms, 7×7×7 k-mesh): 9 to 68 s each on 16 vCPUs, summing to 4.7 min.", "Together these used 1.9 vCPU-hours."]}}